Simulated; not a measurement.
{"formula": "Ag2TeS3", "space_group": "Cmc2_1", "property": "lattice thermal conductivity", "of": {"temperature_K": 300}, "method": {"name": "harmonic phonons by finite displacements in r²SCAN+rVV10", "program": "Our DFT code for the forces and phonopy 4.13 for the interpolation, with our own scripts for the force constants and sums", "known_error": "In our tests of r²SCAN, 11 of 136 crystals with a measured structure had an imaginary mode, and in 7 crystals whose lowest mode was at 20i to 73i cm⁻¹, VASP's lay within 9 cm⁻¹ of it."}, "notes": ["Wavevectors q are in the reciprocal axes of the conventional cell.", "The values leave out spin–orbit coupling.", "The remaining notes are on the crystal's structure and ground state.", "r²SCAN+rVV10 puts Cu's and Ag's filled d levels too high, so such a compound's gap is typically 0.6 to 1.1 eV too narrow, and can close."], "caution": "The crystal's structure or ground state is in some doubt; see the notes after the results.", "values": {"conductivity_W_per_m_K": null}, "structure": {"cell": {"a": 11.06, "b": 8.575, "c": 6.36}, "sites": [["Ag", "8b", 0.1581, 0.1452, 0], ["Te", "4a", 0, 0.2896, 0.4658], ["S", "4a", 0, 0.3168, 0.838], ["S", "8b", 0.1772, 0.1384, 0.4011]], "relaxed_in": "r²SCAN+rVV10", "starting_structure": "a calculated one from the Alexandria database"}, "ground_state": {"method": "r²SCAN+rVV10", "program": "our DFT code", "energy_above_hull_meV_per_atom": 56, "magnetic_order": "none"}, "notes_on_the_results": {"notes": ["No conductivity was calculated, since the Boltzmann equation needs every phonon to be real.", "There are imaginary modes at 1 of the 6 wavevectors that were calculated. The lowest calculated mode is 29i cm⁻¹ at the zone-boundary point q = (1, 0, 0). It has 38% of its kinetic energy on Te, 36% on Ag and 26% on S. So the crystal would distort at 0 K, unless zero-point motion prevents it. Heat can make such a structure stable, which harmonic phonons can't show.", "The remaining notes are on the crystal's structure and ground state.", "The crystal lies 56 meV per atom above another structure of this formula, a measured one (COD 1509712) in space group Cc."]}, "run_times": {"this_property": ["Our DFT code, r²SCAN+rVV10 single point (12 atoms, 128 k-points): 37 s on 4 vCPUs (AMD EPYC).", "Our DFT code, r²SCAN+rVV10 single point, 89 runs: from 9 s (12 atoms, 128 k-points) to 63 s (24 atoms, 64 k-points) on 16 vCPUs, summing to 43 min.", "Our DFT code, r²SCAN DFPT permittivity and Born charges with their ground state (12 atoms, 75 k-points, further k-points of its own for the field's response): 31 s on 16 vCPUs (AMD EPYC).", "phonopy, phonon spectrum and thermal properties from given force constants (12 atoms): 3 s on 4 vCPUs (AMD EPYC).", "phonopy, phonon density of states from given force constants (12 atoms): 2 s on 4 vCPUs (AMD EPYC).", "Together these used 12 vCPU-hours."]}}